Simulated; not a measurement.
{"formula": "CdIn4P4Se", "space_group": "R3m", "property": "point defect", "of": {"defect": "P vacancy", "site": ["P", "3a", 0, 0, 0.0484]}, "method": {"name": "HSE06 supercell at one k-point, with the atoms held where r²SCAN+rVV10 left them after a search in PBEsol, and corrected for its size", "program": "VASP 6.6.1, with our DFT code for the band gap and the permittivities, and pydefect 0.10.1 for the correction", "known_error": "Seven anion vacancies' levels were 0.5 eV from measured ones on average."}, "notes": ["Charges from +3 to −1 were calculated, in a supercell of 70 atoms whose images lie 11.1 Å apart. There, at one mean-value k-point, away from Γ, VASP relaxed 15 defect structures with PBEsol, and then, with r²SCAN+rVV10, the best at each charge that the defect held. A relaxation stops, often at its first step in the second functional, once it is predicted to gain under 4 meV more in the first or 8 meV in the second, and that gain is counted. One that runs out of steps may have up to 50 meV left. The size correction (after Kumagai and Oba) uses a static permittivity of 12.1 to 12.2 by axis. Of three sites it is on the one that is lowest at a charge of +3, by 0.62 and 0.77 eV in PBEsol. Its other charges were started only there, and on another site its levels may differ. Of the four sites that P has, only three were calculated."], "caution": "Some of these results are doubtful; see the notes after them.", "values": {"host_band_gap_eV": 1.25, "stable_charges": [3, 1, -1], "further_charges_may_be_stable": true, "transition_levels": [{"charges": "+3/+1", "above_valence_band_eV": 0.37, "below_conduction_band_eV": 0.88}, {"charges": "+1/-1", "above_valence_band_eV": 1.17, "below_conduction_band_eV": 0.08}]}, "structure": {"cell": {"a": 4.178, "c": 51.618}, "sites": [["Cd", "3a", 0, 0, 0], ["In", "3a", 0, 0, 0.1957], ["In", "3a", 0, 0, 0.3977], ["In", "3a", 0, 0, 0.5945], ["In", "3a", 0, 0, 0.7967], ["P", "3a", 0, 0, 0.0484], ["P", "3a", 0, 0, 0.2455], ["P", "3a", 0, 0, 0.4475], ["P", "3a", 0, 0, 0.8464], ["Se", "3a", 0, 0, 0.645]], "relaxed_in": "r²SCAN+rVV10", "starting_structure": "a calculated one, made by putting other elements into a structure from the Materials Project or the Crystallography Open Database and relaxing it with the learned potential PET-OMat"}, "ground_state": {"method": "r²SCAN+rVV10", "program": "our DFT code", "energy_above_hull_meV_per_atom": 11, "magnetic_order": "none"}, "notes_on_the_results": {"notes": ["VASP then ran HSE06 on five of the defect's structures and on the perfect cell, with the atoms held. Those are the states that were stable in r²SCAN or might become so, and the hybrid hasn't tested any other charge. The valence-band top is the perfect cell's highest level, moved by r²SCAN's step from its k-point to the true top, and the gap of 1.2 eV is HSE06's by our DFT code.", "As the Fermi level rises through the gap, the defect's charge seems to go from +3 to +1, then −1. (+3/+1) lies 0.37 eV above the valence-band top and 0.88 eV below the conduction-band bottom. It takes more than one electron at once (negative U), and there the charge +2 lies 0.28 eV higher. (+1/−1) lies 1.17 eV above the valence-band top and 0.08 eV below the conduction-band bottom. It takes more than one electron at once, but there the charge 0 lies 0.05 eV higher, so near that a negative U isn't shown.", "Counting from the valence-band top, the study from r²SCAN+rVV10's energies, in the same gap, has (+3/+1) at 0.15 eV; (+1/−1) at 1.01 eV.", "At a charge of +3, its nearest Cd (at first 2.50 Å away) moves about 0.85 Å outwards, and its 3 nearest In (at first 2.55 Å away) move about 0.55 Å outwards. At a charge of +1, its nearest Cd (at first 2.50 Å away) moves about 0.85 Å inwards, and its 3 nearest In (at first 2.55 Å away) move by up to 0.4 Å outwards and 0.1 Å inwards. At a charge of −1, its nearest Cd (at first 2.50 Å away) moves about 0.65 Å inwards, and its 3 nearest In (at first 2.55 Å away) move about 0.3 Å inwards.", "The study in r²SCAN has these doubts, which the hybrid hasn't tested. With the Fermi level at the valence-band top, Se on P's site and a distant vacancy of Se together cost 0.8 eV less, so there this vacancy may turn into such a pair. A separate search, for the crystal's doping limits, found this defect lower, with a formation energy at the valence-band top of 2.62 eV at a charge of −1, though perhaps on another site. So a stable charge or a level may be missing or wrong here.", "The level (+1/−1) lies so near the conduction-band bottom that the charge −1 may not be stable.", "The remaining notes are on the crystal's structure and ground state.", "At its size, the gap in r²SCAN+rVV10 is typically 20 to 40% too narrow, by our tests, and can be under half the real one."]}, "run_times": {"this_property": ["Our DFT code, r²SCAN single point, 2 runs (10 atoms): 10 s (49 k-points) and 15 s (196 k-points) on 4 vCPUs.", "Our DFT code, r²SCAN single point with band energies, 2 runs (10 atoms, 121 k-points): 14 s (bands at 3 k-points) and 24 s (bands at 72 k-points) on 4 vCPUs (AMD EPYC).", "Our DFT code, HSE06 single point with band energies (10 atoms, 100 k-points, bands at 1 k-point): 2.1 min on 16 vCPUs (AMD EPYC).", "Our DFT code, r²SCAN single point with band energies (10 atoms, 100 k-points, bands at 4 k-points): 13 s on 4 vCPUs (AMD EPYC).", "Our DFT code, r²SCAN DFPT Γ-point phonons, permittivity and Born charges with their ground state (10 atoms, 121 k-points, 484-point k-mesh for the density and further k-points of its own for the field's response): 2.1 min on 16 vCPUs (AMD EPYC).", "pydefect, finite-size charge corrections, 20 runs: 2 to 3 s each on 4 vCPUs, summing to 51 s.", "Its runs, timed or not, include those on the perfect crystal, and the semilocal search for the defect's structures."]}}